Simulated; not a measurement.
{"formula": "Ti3O5(SeO3)", "space_group": "P1", "property": "band gap", "method": {"name": "HSE06, without phonons or spin–orbit coupling, but for the values that name the coupling", "program": "dft", "known_error": "In our tests on 25 oxides of early transition metals to which it gave 2 to 4 eV, HSE06 missed the measured gap, mostly an edge of absorption, by 0.4 eV on average, and was usually too wide."}, "notes": ["HSE06's band edges were sought on its k-mesh, at points where the ground state's bands lie at or near their edges, and where its own levels pointed to a narrower gap. So a place that symmetry doesn't fix is usually taken from those bands, and is only rough.", "Coordinates of k are in the reciprocal axes of the conventional cell."], "values": {"band_gap_eV": 3.94, "gap_type": "indirect", "valence_top_at": "near k = (0.1, −0.15, 0.29)", "conduction_bottom_at": "zone-boundary point k = (0.5, 0.5, 0)", "least_direct_gap_eV": 4.16, "least_direct_gap_at": "Γ", "band_gap_with_spin_orbit_eV": 3.94}, "structure": {"cell": {"a": 5.055, "b": 5.346, "c": 6.257, "alpha": 87.01, "beta": 80.25, "gamma": 69.23}, "sites": [["Ti", "1a", 0, 0, 0], ["Ti", "1a", 0.2084, 0.9429, 0.5255], ["Ti", "1a", 0.452, 0.3411, 0.7239], ["Se", "1a", 0.8209, 0.532, 0.2254], ["O", "1a", 0.0969, 0.9115, 0.2733], ["O", "1a", 0.2359, 0.7142, 0.7924], ["O", "1a", 0.2536, 0.195, 0.9214], ["O", "1a", 0.3489, 0.2095, 0.4984], ["O", "1a", 0.5695, 0.6207, 0.4602], ["O", "1a", 0.687, 0.3396, 0.0953], ["O", "1a", 0.7236, 0.8082, 0.0728], ["O", "1a", 0.8413, 0.1276, 0.7046]], "relaxed_in": "r²SCAN", "starting_structure": "a calculated one from the Alexandria database"}, "ground_state": {"method": "r²SCAN", "program": "dft", "energy_above_hull_meV_per_atom": 102, "band_gap_eV": 2.86, "magnetic_order": "none"}, "notes_on_the_results": {"notes": ["Spin–orbit coupling doesn't change the gap in r²SCAN on this structure, and so is taken not to change HSE06's."]}, "run_times": {"this_property": ["HSE06 single point with band energies (12 atoms, 60 k-points, bands at 8 k-points): 24 s on 16 vCPUs (AMD EPYC).", "r²SCAN+SOC single point with band energies (12 atoms, 60 k-points, with a search for the band edges over many further k-points): 33 s on 16 vCPUs (AMD EPYC).", "Together these used 15 vCPU-minutes.", "Of these, the runs added for a study of the band edges with spin–orbit coupling (methods run: r²SCAN+SOC) used 8.8 vCPU-minutes.", "A calculation may also rest on runs that weren't added for it."]}}